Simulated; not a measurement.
{"formula": "NiCo2Se4", "space_group": "C2/m", "property": "relaxed structure and formation energy", "method": {"name": "r²SCAN", "program": "dft", "known_error": "On magnetic metals in our tests, it missed measured formation enthalpies by 0.08 eV per atom and volumes by 2% on average. Its competing phases and elements may have used any of our builds. Put on one zero, their energies agreed within 0.13 meV per atom in nine of ten, but about one magnetic run in fifty ended in another state."}, "notes": ["A learned potential took the relaxation's first steps, and DFT finished it. No distortion of lower symmetry was looked for, except any that an order of spins or orbitals brings, so the crystal may be unstable against one.", "The hull is built from a list of measured and predicted phases of these elements, in the same method. Most of those were relaxed by a learned potential and then loosely by DFT, which in a few left the potential's cell as it was.", "In our tests the cohesive energies of 22 transition metals missed by 0.4 eV per atom on average, and a compound carries its elements' errors in proportion.", "The states at the Fermi level are averaged over about 0.1 eV.", "A label such as Se1 counts that element's sites, in the structure's order.", "The formation energy is relative to ferromagnetic fcc Ni, ferromagnetic fcc Co (lower in r²SCAN than its usual form) and trigonal Se.", "A real form can lie above another if it is made at high pressure or temperature. DFT can also misrank two forms, as r²SCAN puts rutile above anatase, and hcp Co above bcc.", "Without a U, r²SCAN can turn an insulating sulfide or selenide with moments into a metal, as r²SCAN did GaV₄S₈ in our tests, though most such metals had no gap in HSE06 either.", "r²SCAN can give a metal moments that are too large, or that the real one lacks, and can choose the wrong order."], "values": {"formation_energy_eV_per_atom": -0.311, "energy_above_hull_meV_per_atom": 53, "cohesive_energy_eV_per_atom": 3.77, "band_gap_eV": 0.0, "states_at_fermi_level_per_eV_per_atom": 0.33, "unenhanced_sommerfeld_coefficient_mJ_per_K2_per_mol_of_atoms": 0.78, "density_g_per_cm3": 7.0, "volume_Å3_per_atom": 16.68, "magnetic_order": "antiferromagnetic", "kind_of_order_is_decided_in_this_method": true, "net_moment_μB_per_formula_unit": 0.0, "dimensions_of_bonding": 3, "is_polar": false, "nearest_neighbours_Å": {"Co–Se": 2.34, "Ni–Se": 2.47}, "neighbours": {"Ni": "6 Se (2 at 2.47 and 4 at 2.50 Å) and 2 Co at 2.77 Å [NiSe₆ octahedron]", "Co": "6 Se at 2.34 to 2.47 Å and 1 Ni at 2.77 Å [CoSe₆ octahedron, angles 82 to 99°]", "Se1": "3 Co (2 at 2.34 and 1 at 2.36 Å) and 1 Ni at 2.47 Å", "Se2": "3 Co (1 at 2.42 and 2 at 2.47 Å) and 2 Ni at 2.50 Å"}, "shortest_distances_of_other_pairs_Å": {"Co–Co": 3.4, "Ni–Ni": 3.56}, "lowest_mixture_of_other_formulas": [{"formula": "Ni3Co3Se8", "space_group": "R-3m", "share_of_atoms": 0.667, "formation_energy_eV_per_atom": -0.373, "structure_is_from": "Alexandria"}, {"formula": "Co3Se4", "space_group": "Fd-3m", "share_of_atoms": 0.333, "formation_energy_eV_per_atom": -0.339, "structure_is_from": "the Materials Project"}], "energy_above_that_mixture_meV_per_atom": 50}, "structure": {"cell": {"a": 12.304, "b": 3.555, "c": 6.125, "beta": 119.36}, "sites": [["Ni", "2a", 0, 0, 0], ["Co", "4i", 0.2584, 0, 0.2725], ["Se", "4i", 0.1307, 0, 0.4616], ["Se", "4i", 0.364, 0, 0.0274]], "relaxed_in": "r²SCAN", "before_relaxation": {"source": "a calculated one from the Materials Project", "space_group": "C2/m", "cell": {"a": 12.226, "b": 3.544, "c": 6.118, "beta": 119.19}, "sites": [["Ni", "2a", 0, 0, 0], ["Co", "4i", 0.2599, 0, 0.2756], ["Se", "4i", 0.1292, 0, 0.4605], ["Se", "4i", 0.3637, 0, 0.0256]]}}, "notes_on_the_results": {"notes": ["Through its 6 Se, Ni shares faces with 2 Co, edges with 2 Ni, and corners with 12 Co. Through its 6 Se, Co shares a face with 1 Ni, edges with 6 Co, and corners with 6 Ni.", "The crystal lies 53 meV per atom above another structure of this formula, one built by analogy with a form of NiCo₂S₄, in space group Fd-3m. That structure has a formation energy of −0.364 eV per atom and 16.9 Å³ per atom, and is listed with 14 atoms in its primitive cell. On its own mesh of k-points, that structure's gap is zero in r²SCAN.", "The relaxed crystal is itself among the listed phases, one from the Materials Project, and the Materials Project or the COD lists a sample in its space group."]}, "run_times": {"relaxation_and_ground_state": ["r²SCAN single point, 3 runs (7 atoms): from 8 s (96 k-points, spin-polarised) to 29 s (324 k-points, spin-polarised, light settings) on 4 vCPUs (AMD EPYC), summing to 51 s.", "r²SCAN single point, 22 runs (spin-polarised): from 11 s (7 atoms, 384 k-points, light settings) to 42 s (14 atoms, 192 k-points, light settings) on 16 vCPUs, summing to 6.5 min.", "r²SCAN relaxation, 4 runs (spin-polarised): from 19 s (7 atoms, 384 k-points, 6 steps) to 33 s (14 atoms, 384 k-points, 5 steps) on 16 vCPUs (AMD EPYC), summing to 1.7 min.", "r²SCAN single point, with its SCF unconverged (7 atoms, 324 k-points, spin-polarised, light settings): 4.8 min on 4 vCPUs (AMD EPYC).", "r²SCAN single point, 3 runs (spin-polarised): from 1.7 min (14 atoms, 384 k-points) to 2.2 min (7 atoms, 324 k-points, light settings) on 16 vCPUs (AMD EPYC), summing to 5.8 min.", "r²SCAN single point with band energies (14 atoms, 384 k-points, bands at 266 k-points, spin-polarised): 58 s on 16 vCPUs (AMD EPYC).", "Together these used 4.4 vCPU-hours."]}}